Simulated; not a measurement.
{"formula": "Mn2Fe3Ti(PO4)6", "space_group": "P1", "property": "magnetic ground state among collinear orders", "method": {"name": "r²SCAN+U (U = 1.7 eV on Mn, 2.5 eV on Fe and 1.4 eV on Ti)", "program": "dft", "known_error": "On oxides and halides with a U in our tests, it told rightly whether a magnet has a net moment or is an antiferromagnet in 158 of 184, missed measured ordered moments by 0.3 μB on average, and gave an order to 10 of 11 that really have none. Its competing phases and elements may have used any of our builds. Put on one zero, their energies agreed within 0.13 meV per atom in nine of ten, but about one magnetic run in fifty ended in another state."}, "notes": ["The moments are spins alone, and a site's is that within a sphere whose radius is about 0.4 of its atom's shortest bond.", "A label such as Mn2 counts that element's sites, in the structure's order.", "In our tests on oxides, the gap in r²SCAN with a U missed measured ones by 0.5 eV on average, and was about as often too wide as too narrow.", "With a U, an order of the d orbitals can distort a crystal far more than it really does."], "caution": "Some of these results are doubtful; see the notes after them.", "values": {"magnetic_order": "ferrimagnetic", "kind_of_order_is_decided_in_this_method": false, "net_moment_μB_per_formula_unit": 14.0, "magnetisation_T": 0.37, "site_moments_μB": {"Mn2": 4.27, "Mn1": 3.68, "Fe2": -3.98, "Fe1": 3.98, "Fe3": 3.97, "O8": 0.07, "O4": 0.1, "O23": 0.07, "O21": 0.09, "O3": -0.08, "O12": -0.08, "O7": -0.08, "O19": 0.09, "O24": 0.07, "O15": 0.07, "O10": -0.03, "O2": 0.09}, "list_of_orders": [{"order": "the ground state's order (spins opposed in all of the Fe–Mn pairs at 2.99 Å, none at 3.01 Å, none at 3.04 Å, all of the Fe–Fe pairs at 4.33 Å and 1/3 of the Fe–Mn pairs at 4.97 Å)", "energy_meV_per_magnetic_atom": -9.6}, {"order": "spins opposed in all of the Fe–Mn pairs at 2.99 Å, none at 3.01 Å, none at 3.04 Å, all of the Fe–Fe pairs at 4.33 Å and 5/9 of the Fe–Mn pairs at 4.97 Å", "energy_meV_per_magnetic_atom": -3.7}, {"order": "spins opposed in none of the Fe–Mn pairs at 2.99 Å, none at 3.01 Å, none at 3.04 Å, all of the Fe–Fe pairs at 4.33 Å and all of the Fe–Mn pairs at 4.97 Å", "energy_meV_per_magnetic_atom": -3.2}, {"order": "parallel spins", "energy_meV_per_magnetic_atom": 0}, {"order": "Fe opposed to Mn (spins opposed in all of the Fe–Mn pairs at 2.99 Å, all at 3.01 Å, all at 3.04 Å, none of the Fe–Fe pairs at 4.33 Å and all of the Fe–Mn pairs at 4.97 Å)", "energy_meV_per_magnetic_atom": 11.1}]}, "structure": {"cell": {"a": 8.408, "b": 8.43, "c": 8.569, "alpha": 119.21, "beta": 90.99, "gamma": 118.93}, "sites": [["Mn", "1a", 0, 0, 0], ["Mn", "1a", 0.4991, 0.0021, 0.5034], ["Fe", "1a", 0.1436, 0.7007, 0.8471], ["Fe", "1a", 0.3602, 0.2922, 0.6478], ["Fe", "1a", 0.8591, 0.2967, 0.1509], ["Ti", "1a", 0.6423, 0.7075, 0.3532], ["P", "1a", 0.0422, 0.7965, 0.2465], ["P", "1a", 0.2522, 0.5049, 0.4582], ["P", "1a", 0.4506, 0.2064, 0.9605], ["P", "1a", 0.5524, 0.7898, 0.0391], ["P", "1a", 0.7526, 0.4922, 0.5414], ["P", "1a", 0.961, 0.1978, 0.7491], ["O", "1a", 0.0417, 0.8289, 0.0812], ["O", "1a", 0.0914, 0.3218, 0.2644], ["O", "1a", 0.1151, 0.1699, 0.6813], ["O", "1a", 0.1925, 0.6315, 0.613], ["O", "1a", 0.2394, 0.9711, 0.4012], ["O", "1a", 0.25, 0.0386, 0.9537], ["O", "1a", 0.3246, 0.3983, 0.509], ["O", "1a", 0.3929, 0.8141, 0.9958], ["O", "1a", 0.4123, 0.6785, 0.4319], ["O", "1a", 0.4353, 0.1662, 0.7647], ["O", "1a", 0.4979, 0.4339, 0.1166], ["O", "1a", 0.5153, 0.5707, 0.8899], ["O", "1a", 0.5728, 0.8335, 0.2388], ["O", "1a", 0.5932, 0.3185, 0.563], ["O", "1a", 0.6057, 0.1799, 0.0098], ["O", "1a", 0.6811, 0.5992, 0.4831], ["O", "1a", 0.7534, 0.9665, 0.0525], ["O", "1a", 0.76, 0.0178, 0.5938], ["O", "1a", 0.8197, 0.3762, 0.3894], ["O", "1a", 0.8816, 0.8155, 0.3162], ["O", "1a", 0.9128, 0.6824, 0.7341], ["O", "1a", 0.9539, 0.1678, 0.9169], ["O", "1a", 0.9976, 0.4186, 0.8119], ["O", "1a", 0.999, 0.5715, 0.1743]], "relaxed_in": "r²SCAN+U (U = 1.7 eV on Mn, 2.5 eV on Fe and 1.4 eV on Ti)", "starting_structure": "a calculated one from the Materials Project"}, "ground_state": {"method": "r²SCAN+U", "program": "dft", "energy_above_hull_meV_per_atom": 27}, "notes_on_the_results": {"notes": ["By their coarse meshes of k-points, the list's energies can be several meV off.", "The crystal's relaxation began in space group R3 with 36 atoms in the primitive cell, and didn't keep that symmetry.", "The magnetic order is undecided, since the lowest states are too close to rank with confidence. One of them has opposed spins and no net moment, and the values are for another. Spins are opposed in all of the Fe2–Mn2 pairs at 2.96 Å and in none of the Fe3–Mn1 pairs at 3.02 Å.", "This is the lowest state found from 47 collinear starts. The list's distances and energies, per Mn or Fe atom, are from rougher runs with fewer k-points, on the structure to which parallel spins first relaxed. With the two compared states relaxed and with the full k-points, this state lies 10.8 meV per Mn or Fe atom below parallel spins. The list leaves out further states, from −2.8 up.", "Parallel spins gain 18.6 meV per Mn or Fe atom on leaving the crystal's symmetry, under which the electrons share a degenerate level's orbitals equally. That comes from filling some of those orbitals rather than others, together with the distortion, and mostly from the filling if the atoms hardly move. The comparison of the orders allows for it.", "The electrons with a U may settle in several states, and this is the lowest that a search found in this cell. The orbitals with a U have less symmetry than the starting structure, and the atoms were free to follow."]}}